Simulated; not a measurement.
{"material": "amorphous SiO₂/largely crystalline HfO₂ with an oxide layer of 75% Mg and 25% Ca", "family": "dipole layers between amorphous silica and largely crystalline hafnia", "design": {"dopant": "Mg", "codopant": "Ca", "share": 25}, "added_cations_1e14_per_cm2": {"Ca": 1.81, "Mg": 5.44}, "method": "Learned potentials made this structure. NEP89 quenched the two films, and PET-MAD relaxed them, and then, with every mass set to 25 u, melted the middle of the stack at 5000 K, held it at 3200 K for 4.5 ps, cooled it to 1400 K in 9 ps and then to 100 K, and relaxed it. r²SCAN at 500 eV (PAW, Γ point, dipole correction) then relaxed it for up to 12 steps, towards 0.12 eV/Å. Atoms tagged 0 stayed where the potentials put them, and those tagged 2 moved as one body. The undoped stacks' and crystalline oxides' values were calculated beforehand in the DFT code, with the same PAW files. A threshold shift is the vacuum step of a blank, which is the same stack with a layer of HfO₂, less this stack's.", "check_against_measurements": "This method missed its check: for six elements, differences between mean shifts were 0.32 V off, where 0.25 was allowed and predicting no change gives 0.44. That supports a large change's direction, and not its size. The other quantities are unchecked. No measured shift was compared for Ca.", "limits": "There is no silicon channel, gate metal or fixed charge, and the layer was put at the interface by hand. The potentials have no explicit long-range electrostatics. PET-MAD's energies favour large dipoles more than r²SCAN's do, so it probably exaggerates differences between layers. The slab's free faces can set its gap. The melt's height is fixed by an assumed volume for each oxide, which the added thickness mostly repeats.", "note": "This is one small glass. Its step scatters from glass to glass by 0.6 to 1.2 V, depending on the layer, so only the mean of many is a prediction. A state's shares are as the DFT code divides it among the atoms, and another division would give other shares.", "zero_of_the_shifts": "The blank only adds HfO₂ to HfO₂, which should shift nothing, yet its vacuum step lies 0.26 ± 0.05 V from that of the stack with no layer, for an unknown cause. So the zero of these shifts is unsure by about that much, and those from the blank were mostly more negative than the measured ones.", "threshold_shift_of_all_cells_V": {"mean": -0.391, "standard_error": 0.074, "cells": 128, "mean_from_the_stack_with_no_layer": -0.126}, "r2SCAN": {"vacuum_step_hafnia_less_silica_eV": -1.698, "slab_gap_eV": 3.876, "highest_filled_state_shares": {"O": 0.93, "Si": 0.0, "Hf": 0.04, "Ca": 0.01, "Mg": 0.02}, "lowest_empty_state_shares": {"O": 0.39, "Si": 0.0, "Hf": 0.61, "Ca": 0.0, "Mg": 0.0}, "threshold_shift_V": 0.408, "largest_force_left_eV_per_angstrom": 0.107, "dopants": {"Ca": {"effective_coordination_number": 5.57, "oxygen_bond_angstrom": 2.348, "share_of_its_oxygens_on_Si": 0.18, "share_of_its_oxygens_on_Hf": 0.91}, "Mg": {"effective_coordination_number": 4.59, "oxygen_bond_angstrom": 2.055, "share_of_its_oxygens_on_Si": 0.36, "share_of_its_oxygens_on_Hf": 0.8}}, "Si_O_Si_bridges": 44, "oxygens_on_one_Si": 8, "O_O_bonds": 0}, "structure_from_the_learned_potentials": {"cell_angstrom": [10.5, 10.5, 28.0], "elements": "O Si O Si O O O Si Si Si Si O O O O O O O Si O O O O O O O O Si Si O O O Si Si Si Si O O O O O Si O Si Si O O Si O O O Si Si Si O O Si O O O O O O O O O O Si Si O O Si O O O Hf Hf O O O O Hf Hf O O Hf O O O Hf Hf O Hf O O O O O O Hf Hf Hf O Hf Hf O O O O O O O O O Hf Hf Hf O O O O Hf Hf O O O Hf O O Hf O Hf Hf O Hf O O O O Hf O O O O O O Ca Ca Mg O Mg O O Mg O Mg Mg Mg O O", "tags": "0001110010001000011100110010001011000011000011100001111111001111101111101221112211222212211111211122221112111111111222212222221111212121221222221111111111111111", "positions_angstrom": [[5.39, 8.342, 5.796], [2.246, 3.444, 5.88], [2.34, 6.485, 7.864], [3.499, 8.805, 10.922], [9.16, 5.194, 10.668], [6.811, 9.107, 12.952], [1.194, 2.421, 5.162], [0.856, 8.887, 6.378], [7.819, 4.54, 10.032], [4.861, 2.137, 6.494], [2.404, 6.354, 6.235], [0.125, 1.775, 7.487], [9.413, 9.554, 10.638], [1.341, 10.381, 5.941], [5.27, 7.155, 8.112], [6.27, 3.005, 6.506], [5.158, 4.375, 8.355], [3.31, 3.881, 9.997], [2.064, 0.994, 10.938], [6.432, 6.601, 12.823], [3.773, 2.955, 5.587], [7.704, 4.504, 8.39], [0.591, 0.729, 11.586], [4.175, 5.916, 11.488], [3.962, 6.274, 5.866], [1.108, 8.76, 7.976], [2.464, 7.793, 10.15], [6.443, 4.4, 7.359], [5.823, 9.786, 6.41], [7.312, 9.922, 5.821], [7.305, 0.46, 10.029], [1.628, 7.661, 5.64], [5.733, 5.454, 11.927], [6.769, 1.779, 10.747], [0.986, 2.712, 8.467], [5.941, 8.342, 8.967], [6.418, 5.698, 6.367], [5.719, 9.681, 8.038], [3.031, 3.97, 12.636], [0.282, 9.253, 13.154], [4.353, 1.982, 8.046], [0.433, 1.247, 5.984], [5.031, 0.62, 5.936], [8.786, 10.09, 6.374], [10.001, 10.132, 12.063], [5.005, 8.557, 10.304], [3.334, 8.792, 12.534], [1.553, 7.498, 8.878], [9.752, 8.802, 6.11], [9.444, 0.815, 5.522], [1.853, 4.984, 5.545], [2.976, 4.825, 11.286], [0.147, 5.244, 10.05], [6.632, 7.764, 13.891], [2.927, 10.251, 10.384], [8.755, 0.73, 18.747], [7.159, 0.157, 13.24], [5.299, 2.345, 10.336], [0.121, 3.906, 9.115], [8.699, 10.322, 7.989], [7.511, 8.364, 9.339], [6.578, 5.431, 10.522], [5.797, 4.038, 12.591], [0.224, 6.668, 9.29], [1.723, 1.882, 9.637], [2.088, 3.343, 7.479], [1.414, 5.258, 11.082], [8.298, 9.798, 9.478], [4.477, 3.158, 9.162], [7.806, 2.984, 10.562], [6.382, 1.253, 12.274], [5.295, 6.881, 6.51], [3.032, 8.889, 17.998], [7.711, 0.532, 22.834], [7.383, 9.282, 21.02], [2.065, 4.231, 17.57], [9.888, 9.476, 18.663], [0.574, 5.693, 17.047], [10.152, 0.536, 22.783], [4.854, 9.288, 20.824], [0.446, 7.537, 19.075], [9.934, 2.529, 15.381], [1.02, 4.031, 21.309], [2.46, 4.03, 22.836], [4.901, 7.536, 22.782], [8.856, 5.782, 22.409], [0.798, 0.523, 19.116], [7.711, 4.031, 22.838], [2.133, 2.281, 21.021], [9.991, 2.267, 18.769], [4.915, 0.703, 15.698], [2.56, 4.196, 15.664], [4.888, 5.616, 18.627], [5.976, 0.493, 19.28], [2.461, 0.53, 22.835], [7.898, 7.699, 14.956], [8.289, 6.474, 17.857], [3.982, 0.915, 17.595], [7.383, 2.283, 21.022], [3.605, 5.781, 22.41], [3.606, 9.28, 22.409], [6.27, 4.033, 21.31], [8.814, 3.871, 18.628], [9.8, 5.65, 18.686], [6.937, 7.614, 16.817], [2.133, 9.282, 21.021], [0.84, 4.057, 19.237], [2.049, 7.239, 15.321], [8.612, 3.759, 15.868], [6.148, 4.048, 19.173], [8.757, 0.352, 12.918], [0.68, 2.608, 17.082], [3.43, 10.012, 15.093], [9.165, 0.821, 15.967], [5.17, 2.253, 18.639], [1.02, 0.532, 21.31], [8.857, 2.282, 22.411], [10.152, 4.037, 22.779], [10.106, 2.289, 20.825], [3.756, 3.7, 18.433], [7.711, 7.531, 22.835], [1.021, 7.532, 21.307], [8.856, 9.281, 22.41], [2.46, 7.53, 22.833], [10.105, 9.291, 20.823], [10.104, 5.79, 20.824], [4.793, 9.435, 18.636], [5.714, 7.586, 18.947], [6.324, 2.114, 17.04], [1.752, 7.554, 17.286], [2.133, 5.78, 21.021], [2.295, 2.881, 14.128], [6.27, 7.532, 21.309], [5.883, 9.533, 16.964], [6.27, 0.531, 21.309], [3.011, 6.079, 18.033], [7.383, 5.781, 21.023], [10.152, 7.537, 22.78], [0.494, 3.858, 14.158], [3.606, 2.281, 22.411], [4.855, 2.287, 20.827], [4.901, 4.036, 22.782], [4.902, 0.533, 22.781], [4.854, 5.79, 20.825], [8.352, 9.011, 17.437], [0.498, 9.16, 16.972], [9.599, 9.299, 15.161], [1.885, 0.423, 16.888], [2.128, 10.297, 13.51], [1.267, 1.249, 14.692], [4.706, 2.51, 12.633], [5.972, 5.719, 17.004], [2.871, 1.46, 12.289], [1.125, 5.514, 15.029], [5.437, 7.753, 14.98], [7.318, 4.118, 17.229], [3.611, 8.123, 14.428], [7.598, 0.448, 17.134], [4.212, 2.154, 14.574], [6.697, 0.457, 14.74]]}, "structure_after_r2SCAN": {"cell_angstrom": [10.5, 10.5, 28.0], "elements": "O Si O Si O O O Si Si Si Si O O O O O O O Si O O O O O O O O Si Si O O O Si Si Si Si O O O O O Si O Si Si O O Si O O O Si Si Si O O Si O O O O O O O O O O Si Si O O Si O O O Hf Hf O O O O Hf Hf O O Hf O O O Hf Hf O Hf O O O O O O Hf Hf Hf O Hf Hf O O O O O O O O O Hf Hf Hf O O O O Hf Hf O O O Hf O O Hf O Hf Hf O Hf O O O O Hf O O O O O O Ca Ca Mg O Mg O O Mg O Mg Mg Mg O O", "tags": "0001110010001000011100110010001011000011000011100001111111001111101111101221112211222212211111211122221112111111111222212222221111212121221222221111111111111111", "positions_angstrom": [[5.39, 8.342, 5.796], [2.246, 3.444, 5.88], [2.34, 6.485, 7.864], [3.484, 8.791, 10.887], [9.136, 5.187, 10.659], [6.743, 9.075, 12.858], [1.194, 2.421, 5.162], [0.856, 8.887, 6.378], [7.807, 4.508, 10.027], [4.861, 2.137, 6.494], [2.404, 6.354, 6.235], [0.125, 1.775, 7.487], [9.392, 9.522, 10.599], [1.341, 10.381, 5.941], [5.27, 7.155, 8.112], [6.27, 3.005, 6.506], [5.158, 4.375, 8.355], [3.281, 3.878, 9.957], [2.02, 0.95, 10.892], [6.443, 6.556, 12.72], [3.773, 2.955, 5.587], [7.704, 4.504, 8.39], [0.534, 0.721, 11.535], [4.143, 5.881, 11.482], [3.962, 6.274, 5.866], [1.108, 8.76, 7.976], [2.465, 7.752, 10.15], [6.443, 4.4, 7.359], [5.823, 9.786, 6.41], [7.312, 9.922, 5.821], [7.278, 0.442, 10.014], [1.628, 7.661, 5.64], [5.692, 5.393, 11.899], [6.746, 1.763, 10.731], [0.986, 2.712, 8.467], [5.941, 8.342, 8.967], [6.418, 5.698, 6.367], [5.719, 9.681, 8.038], [2.976, 3.91, 12.573], [0.231, 9.198, 13.07], [4.353, 1.982, 8.046], [0.433, 1.247, 5.984], [5.031, 0.62, 5.936], [8.786, 10.09, 6.374], [9.957, 10.109, 12.01], [4.998, 8.566, 10.296], [3.297, 8.776, 12.487], [1.553, 7.498, 8.878], [9.752, 8.802, 6.11], [9.444, 0.815, 5.522], [1.853, 4.984, 5.545], [2.939, 4.803, 11.252], [0.124, 5.249, 10.037], [6.546, 7.724, 13.782], [2.874, 10.21, 10.323], [8.546, 0.643, 18.578], [7.095, 0.113, 13.193], [5.284, 2.347, 10.324], [0.121, 3.906, 9.115], [8.699, 10.322, 7.989], [7.506, 8.348, 9.324], [6.528, 5.345, 10.496], [5.742, 3.999, 12.602], [0.212, 6.671, 9.275], [1.718, 1.872, 9.62], [2.088, 3.343, 7.479], [1.387, 5.261, 11.068], [8.276, 9.788, 9.456], [4.466, 3.161, 9.149], [7.809, 2.95, 10.554], [6.343, 1.234, 12.249], [5.295, 6.881, 6.51], [2.836, 8.8, 17.848], [7.463, 0.439, 22.673], [7.135, 9.189, 20.86], [1.866, 4.147, 17.426], [9.686, 9.391, 18.512], [0.369, 5.604, 16.887], [9.904, 0.444, 22.622], [4.606, 9.195, 20.664], [0.241, 7.444, 18.931], [9.775, 2.432, 15.188], [0.772, 3.939, 21.148], [2.212, 3.937, 22.675], [4.653, 7.443, 22.622], [8.609, 5.689, 22.248], [0.58, 0.44, 18.96], [7.463, 3.939, 22.677], [1.886, 2.189, 20.861], [9.775, 2.178, 18.593], [4.762, 0.616, 15.609], [2.392, 4.128, 15.536], [4.685, 5.522, 18.463], [5.759, 0.404, 19.133], [2.213, 0.438, 22.675], [7.787, 7.626, 14.856], [8.097, 6.38, 17.706], [3.789, 0.828, 17.464], [7.135, 2.19, 20.861], [3.357, 5.688, 22.25], [3.358, 9.187, 22.248], [6.022, 3.94, 21.15], [8.604, 3.779, 18.47], [9.595, 5.55, 18.526], [6.747, 7.531, 16.683], [1.885, 9.189, 20.86], [0.626, 3.958, 19.08], [1.886, 7.154, 15.198], [8.444, 3.624, 15.726], [5.942, 3.963, 19.014], [8.699, 0.31, 12.872], [0.486, 2.531, 16.922], [3.285, 9.914, 15.024], [9.071, 0.717, 15.833], [4.979, 2.168, 18.489], [0.772, 0.439, 21.149], [8.609, 2.189, 22.25], [9.904, 3.944, 22.619], [9.858, 2.196, 20.664], [3.564, 3.611, 18.264], [7.464, 7.439, 22.674], [0.773, 7.439, 21.147], [8.608, 9.189, 22.249], [2.213, 7.437, 22.673], [9.857, 9.198, 20.663], [9.856, 5.698, 20.663], [4.594, 9.342, 18.492], [5.513, 7.49, 18.798], [6.143, 2.012, 16.902], [1.56, 7.462, 17.157], [1.885, 5.687, 20.86], [2.172, 2.801, 14.014], [6.022, 7.439, 21.149], [5.694, 9.436, 16.836], [6.022, 0.438, 21.148], [2.803, 5.985, 17.898], [7.136, 5.688, 20.862], [9.904, 7.444, 22.619], [0.361, 3.761, 13.99], [3.358, 2.188, 22.25], [4.608, 2.194, 20.666], [4.653, 3.943, 22.621], [4.654, 0.44, 22.621], [4.606, 5.697, 20.665], [8.166, 8.921, 17.286], [0.311, 9.062, 16.838], [9.486, 9.19, 15.031], [1.695, 0.334, 16.76], [2.054, 10.231, 13.441], [1.153, 1.17, 14.574], [4.647, 2.472, 12.603], [5.765, 5.641, 16.844], [2.827, 1.395, 12.239], [0.953, 5.431, 14.875], [5.322, 7.688, 14.836], [7.123, 4.028, 17.051], [3.478, 8.036, 14.35], [7.443, 0.354, 16.925], [4.082, 2.072, 14.498], [6.59, 0.368, 14.687]]}, "run_times": ["melt and quench of 2 cells with the learned potential PET-MAD, 64 runs (160 atoms): 2,763 to 6,867 s each on 4 vCPUs (AMD EPYC).", "r²SCAN relaxation, 128 runs (160 atoms): 96 to 1,149 s each on 16 vCPUs (AMD EPYC, Intel Xeon).", "HSE06 single point, 4 runs (160 atoms): 396 to 776 s each on 16 vCPUs (AMD EPYC, Intel Xeon)."]}